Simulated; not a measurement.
{"formula": "BaLaON", "space_group": "R3m", "property": "refractive index and optical absorption", "method": {"name": "r²SCAN by independent particles, moved to HSE06's gap, without excitons, local fields, phonons or spin–orbit coupling", "program": "dft", "known_error": "In our tests on 54 crystals with direct gaps over 1.2 eV, it missed the refractive index measured below the gap by 3% on average, while Abbe numbers were about a quarter too high, and absorption near the edge was often only half the measured."}, "notes": ["r²SCAN misplaces the f levels of La, so the transitions from or to them are unreliable.", "The onsets share the error of HSE06's gap. In our tests on 150 semiconductors to which it gave 1 to 4 eV, HSE06 missed the measured gap by 0.3 eV on average, and was up to about 1 eV too narrow in ionic ones.", "Coordinates of k are in the reciprocal axes of the conventional cell.", "The remaining notes are on the crystal's structure and ground state.", "The gap in r²SCAN is typically 20 to 30% too narrow, by our tests."], "caution": "Some of these results are doubtful; see the notes after them.", "structure": {"cell": {"a": 3.808, "c": 19.06}, "sites": [["Ba", "3a", 0, 0, 0], ["La", "3a", 0, 0, 0.4983], ["O", "3a", 0, 0, 0.2483], ["N", "3a", 0, 0, 0.7696]], "relaxed_in": "r²SCAN", "starting_structure": "a calculated one from the Alexandria database"}, "values": {"refractive_index_at_long_wavelengths": 2.33, "electronic_permittivity": 5.44, "refractive_index_at_589_nm": 2.63, "refractive_index_at_589_nm_by_polarisation": {"across c": 2.69, "along c": 2.49}, "birefringence_at_long_wavelengths": 0.064, "birefringence_at_589_nm": 0.199, "abbe_number": null, "onset_of_direct_absorption_at_1_per_μm_eV": 2.13, "onset_above_band_gap_eV": 0.18, "onset_of_direct_absorption_at_10_per_μm_eV": 2.73, "direct_absorption_at_589_nm_per_μm": 0.37, "efficiency_of_an_ideal_solar_cell_0.5_μm_thick_by_direct_absorption_percent": 18.2}, "ground_state": {"method": "r²SCAN", "program": "dft", "energy_above_hull_meV_per_atom": 45, "magnetic_order": "none"}, "notes_on_the_results": {"notes": ["Every transition is moved up by 0.71 eV, which makes the least direct gap 1.95 eV, as in HSE06. That is also its band gap.", "The transition across r²SCAN's least direct gap, at the zone-boundary point k = (0, 0.5, 1), is forbidden or nearly so: its Kane energy 2|p|²/m is under 0.01 eV. No transition at that point up to 3.0 eV higher has a mean Kane energy of 1 eV.", "Some polarisation reaches 1 per μm at 2.12 eV, and at 2.26 eV all of them do, a spread of 0.14 eV. By axis, it is first reached at 2.12 eV across c and 2.26 eV along c.", "Up to 9 eV, the mean ε₂, smoothed by 0.1 eV, has peaks of 2.6 at 3.5 eV, 4.8 at 5.7 eV, 7.1 at 7.8 eV and 6.9 at 8.5 eV.", "Light of 589 nm lies above the direct gap, so the index there is the real part of a complex one, which we haven't tested and which can change fast with the wavelength. The mean index rises by 0.1416 from 656 to 486 nm, for an Abbe number of 11.5, which doesn't count, since the crystal absorbs at or near those wavelengths.", "Sunlight (AM1.5G) offers 15.8 mA/cm² above the band gap of 1.95 eV, of which a film 500 nm thick on a mirror, with no reflection at its front, absorbs 12.1. With only the radiative loss of a perfect absorber with that gap, a film's efficiency would be 18.2%."]}, "run_times": {"this_property": ["HSE06 single point with band energies (4 atoms, 196 k-points, bands at 2 k-points): 13 s on 16 vCPUs (AMD EPYC).", "r²SCAN single point with independent-particle optics (4 atoms, 242 k-points, 121-point k-mesh for the optics, 50 bands, k·p interpolation between the k-points): 19 s on 4 vCPUs (Intel Xeon).", "r²SCAN single point with independent-particle optics (4 atoms, 242 k-points, 1 k-point for the optics, 24 empty bands): 10 s on 4 vCPUs (Intel Xeon).", "Together these used 5.4 vCPU-minutes."]}}